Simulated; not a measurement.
{"formula": "ZnBe2Se3", "space_group": "Cc", "property": "lattice thermal conductivity", "of": {"temperature_K": 600}, "method": {"name": "the phonons' Boltzmann equation with three-phonon, four-phonon and isotope scattering, and wave-like tunnelling between branches, on forces from r²SCAN", "program": "The DFT code, phono3py 4.13 and FourPhonon 1.3, with our own scripts for the force constants", "known_error": "In our test of r²SCAN near 300 K on 44 crystals that are bonded in three dimensions, it lay typically 13% above single crystals' measured values and 50% above polycrystals', and one in ten was off by a factor of 2."}, "notes": ["Zn and Be are ordered here on sites with like surroundings, over which a real sample may mix them at random. The conductivity is the ordered model's. Scattering by disorder is left out, so the disordered alloy's may be several times lower, above all where it mixes unlike masses.", "The conductivity is a mean over directions, for the perfect lattice as it is at 0 K, whether or not that survives to this temperature.", "The force constants were fitted to the forces in 142 randomly displaced supercells, with Born charges found by perturbation theory with r²SCAN.", "The strongest bonds set the cubic forces' share, which says little of a loosely held atom.", "The carriers' medians are weighted by the heat that each mode carries, and that of the free path needn't be the product of the other two. These medians follow whichever modes still carry the heat, so more scattering can raise them.", "Branches are counted from the lowest at each wavevector.", "The phonons' mesh has 810 wavevectors, and a listed mode's share of the heat is that of all its equivalent wavevectors together. The modes nearest Γ also stand for the longer waves that the mesh misses, so their shares, and those of the lowest frequencies, depend on the mesh.", "Tunnelling between branches is in the conductivity, and is left out of the shares of the heat and of the medians.", "The grains' walls are taken to scatter every phonon. The values by axis within one grain have the bulk crystal's tunnelling.", "An element's sites are numbered in the order in which the structure lists them.", "Wavevectors q are in the reciprocal axes of the conventional cell.", "The remaining notes are on the crystal's structure and ground state.", "The gap in r²SCAN is typically 20 to 30% too narrow, by our tests."], "structure": {"cell": {"a": 6.517, "b": 11.322, "c": 6.505, "beta": 109.1}, "sites": [["Zn", "4a", 0, 0.0863, 0], ["Be", "4a", -0.0002, 0.4167, 0.0014], ["Be", "4a", 0.002, 0.2543, 0.502], ["Se", "4a", 0.1047, 0.4183, 0.3682], ["Se", "4a", 0.1349, 0.2621, 0.8701], ["Se", "4a", 0.1394, 0.0951, 0.3934]], "relaxed_in": "r²SCAN", "starting_structure": "a calculated one from the Alexandria database"}, "values": {"conductivity_W_per_m_K": 8.7, "conductivity_by_axis_W_per_m_K": {"a": 9.0, "b": 7.9, "c": 9.2}, "isotopically_pure_conductivity_W_per_m_K": 9.0, "conductivity_in_100_nm_grains_W_per_m_K": 4.7, "conductivity_by_axis_within_one_100_nm_grain_W_per_m_K": {"a": 4.8, "b": 4.2, "c": 5.0}, "frequency_below_which_heat_is_carried_in_100_nm_grains_cm-1": {"50%": 68, "90%": 169}, "percent_of_heat_by_the_lowest_three_branches_in_100_nm_grains": 61, "lattice_thermal_diffusivity_mm2_per_s": 4.1, "isochoric_heat_capacity_MJ_per_m3_K": 2.1, "heat_carriers": {"median_free_path_nm": 82, "median_speed_km_per_s": 2.7, "median_lifetime_ps": 29, "percent_of_heat_capacity_that_carries_half_the_heat": 0.79}, "frequency_below_which_heat_is_carried_cm-1": {"50%": 51, "90%": 154}, "percent_of_heat_by_frequency_cm-1": {"0 to 20": 9, "20 to 40": 28, "40 to 60": 24, "60 to 80": 16, "80 to 100": 4, "100 to 120": 3, "120 to 140": 3, "140 to 160": 4, "160 to 180": 6, "over 180": 3}, "percent_of_heat_by_branch": {"1": 36, "2": 23, "3": 19, "4": 2, "5": 1, "6": 0, "7 to 36": 19}, "modes_that_carry_the_most_heat": [{"branch": 1, "at": "q = (0, 1/5, 0)", "equivalent_wavevectors": 2, "frequency_cm-1": 15, "speed_km_per_s": 2.5, "lifetime_ps": 390, "percent_of_heat": 2.5}, {"branch": 2, "at": "q = (1/9, 0, 0)", "equivalent_wavevectors": 2, "frequency_cm-1": 18, "speed_km_per_s": 3.0, "lifetime_ps": 250, "percent_of_heat": 2.2}, {"branch": 1, "at": "q = (1/9, 1/5, 0)", "equivalent_wavevectors": 4, "frequency_cm-1": 24, "speed_km_per_s": 3.2, "lifetime_ps": 120, "percent_of_heat": 2.0}, {"branch": 1, "at": "q = (0, 1/5, 1/9)", "equivalent_wavevectors": 4, "frequency_cm-1": 24, "speed_km_per_s": 3.2, "lifetime_ps": 110, "percent_of_heat": 1.9}, {"branch": 3, "at": "q = (1/9, 0, −1/9)", "equivalent_wavevectors": 2, "frequency_cm-1": 34, "speed_km_per_s": 4.8, "lifetime_ps": 83, "percent_of_heat": 1.9}, {"branch": 2, "at": "q = (0, 0, 1/9)", "equivalent_wavevectors": 2, "frequency_cm-1": 18, "speed_km_per_s": 3.0, "lifetime_ps": 210, "percent_of_heat": 1.8}, {"branch": 3, "at": "q = (0, 1/5, 0)", "equivalent_wavevectors": 2, "frequency_cm-1": 32, "speed_km_per_s": 5.4, "lifetime_ps": 60, "percent_of_heat": 1.7}, {"branch": 3, "at": "q = (0, 1/5, 1/9)", "equivalent_wavevectors": 4, "frequency_cm-1": 44, "speed_km_per_s": 5.1, "lifetime_ps": 39, "percent_of_heat": 1.7}], "heat_capacity_weighted_anharmonic_linewidth_percent_of_frequency": 1.5, "cubic_forces_at_classical_thermal_displacements_percent_of_harmonic": 24, "four_phonon_percent_of_heat_carrying_phonons_scattering": 12, "tunnelling_percent_of_conductivity": 2}, "ground_state": {"method": "r²SCAN", "program": "dft", "energy_above_hull_meV_per_atom": 14, "magnetic_order": "none"}, "notes_on_the_results": {"notes": ["The conductivity would be 16% higher without four-phonon scattering, and 1% lower in the relaxation-time approximation.", "Our own correction for the longest sound waves, which phono3py's mesh samples poorly, gives 13% of the conductivity.", "Tunnelling isn't calculated again for the mean values without four-phonon scattering, with one isotope of each element and in grains, but is held at 0.20 W/(m K).", "By the fitted force constants, the lowest optical mode at Γ is 78 cm⁻¹, moving the atoms mostly along a, with 56% of its kinetic energy on Se (30% on Se1 and 14% on Se3) and 41% on Zn; and the lowest mode of the waves that double the cell, at q = (0, 0, 1/2), is 62 cm⁻¹, with 65% of its kinetic energy on Se (23% on Se2 and 22% on Se3) and 31% on Zn.", "A separate calculation of its harmonic spectrum, by frozen waves, found no imaginary mode at its own wavevectors."]}, "run_times": {"this_property": ["Drawing of randomly displaced supercells: 2 s on 4 vCPUs (AMD EPYC).", "r²SCAN single point, 136 runs: from 9 s (48 atoms, 2×2×2 k-mesh) to 31 s (60 atoms, 12 k-points) on 16 vCPUs (AMD EPYC), summing to 36 min.", "r²SCAN single point, 10 runs: from 17 s (36 atoms, 9 k-points) to 25 s (48 atoms, 6 k-points) on 4 vCPUs (AMD EPYC), summing to 3.4 min.", "r²SCAN DFPT permittivity and Born charges with their ground state (12 atoms, 36 k-points, further k-points of its own for the field's response): 7.1 min on 4 vCPUs (AMD EPYC 7R43).", "phono3py and FourPhonon, phonon Boltzmann transport with three-phonon scattering and randomly sampled four-phonon processes, after a fit of force constants to given forces (12 atoms, 810 three-phonon q-points): 8.8 min on 16 vCPUs (Intel Xeon).", "Together these used 13 vCPU-hours."]}}